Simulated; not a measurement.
{"formula": "Ta2Ir2InSb", "space_group": "I-42d", "property": "large polarons", "method": {"name": "r²SCAN, by Fröhlich's model and Feynman's solution of it, from the band masses, the Born charges and the vibrations at Γ", "program": "dft", "known_error": "In our tests on six simple semiconductors and halides, the electrons' coupling lay within 20% of the value that follows from measurements in five (listed by Devreese, arXiv:cond-mat/0004497) and was half of it in CuCl (whose measured phonon we took from memory), and holes, edges of d or f bands and compounds of Pb, Bi or Po weren't tested."}, "notes": ["Masses are in electron masses, at the polar phonons' energy from each band edge, and α is the Fröhlich coupling. The model leaves out short-range forces, which can trap a carrier whatever its α.", "Here k is in the reciprocal vectors of the cell that is given.", "The remaining notes are on the crystal's structure and ground state.", "In an intermetallic compound, boride, carbide or silicide of a transition metal, the gap in r²SCAN can be too wide as well as too narrow."], "caution": "Some of these results are doubtful; see the notes after them.", "structure": {"cell": {"a": 6.189, "c": 12.402}, "sites": [["Ta", "8c", 0, 0, 0.2462], ["Ir", "8d", 0.2588, 0.25, 0.125], ["In", "4a", 0, 0, 0], ["Sb", "4b", 0, 0, 0.5]], "relaxed_in": "r²SCAN", "starting_structure": "a calculated one from the Open Quantum Materials Database"}, "values": {"electron_frohlich_coupling": null, "electron_polaron_binding_meV": null, "electron_polaron_mass_m_e": null, "hole_frohlich_coupling": 0.301, "hole_polaron_binding_meV": 8.1, "hole_polaron_mass_m_e": 0.47, "mean_longitudinal_polar_phonon_meV": 27}, "ground_state": {"method": "r²SCAN", "program": "dft", "energy_above_hull_meV_per_atom": 0, "magnetic_order": "none"}, "notes_on_the_results": {"notes": ["ε∞ is 17.20 and ε₀ is 25.7, and 1/ε∞ − 1/ε₀, as a mean over directions, is 0.0193. The longitudinal polar modes that screen most lie between 21 and 28 meV.", "Electrons, at Γ: the conductivity mass is 0.35, and α uses ⟨√m⟩² = 0.37. Summed over the polar modes, α is 0.27, and with a mean phonon of 27 meV the length √(ħ/2mω) is 19.6 Å. The polaron is bound by 7.1 meV, and its mass is 0.37. None of these numbers for the electrons counts as a value, since in r²SCAN another valley at a point near k = (0, 0, 0.99), or a flat stretch of the band, lies within 0.05 eV of their edge, and the model leaves that out.", "Holes, at Γ: the conductivity mass is 0.45, and α uses ⟨√m⟩² = 0.48, over 2 bands. Summed over the polar modes, α is 0.30, and with a mean phonon of 27 meV the length √(ħ/2mω) is 17.3 Å. The polaron is bound by 8.1 meV, and its mass is 0.47. With the band's anisotropy, the coupling is taken to add to the polaron's mass as α = 0.33 would in a round band. By direction and band, the masses run from about 0.27 to 1.2 or more, so one mass stands for them only roughly.", "Spin–orbit coupling is left out. Where an edge is made of the levels of Ta or Ir or In or Sb, other than s levels, it can change that carrier's mass severalfold, and the other values change with the mass.", "With so narrow a calculated gap, ε∞ and a light band's mass can be far off, and the polarons' values with them."]}, "run_times": {"this_property": ["r²SCAN DFPT Γ-point phonons, permittivity and Born charges with their ground state (12 atoms, 5×5×5 k-mesh, further k-points of its own for the field's response): 2.5 min on 16 vCPUs (Intel Xeon).", "r²SCAN single point with band energies, 4 runs (12 atoms, 5×5×5 k-mesh): from 14 s (bands at 4 k-points) to 34 s (bands at 49 k-points) on 4 vCPUs (Intel Xeon), summing to 80 s.", "Together these used 45 vCPU-minutes."]}}